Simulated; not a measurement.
{"property": "core-level binding energies and their shifts (XPS)", "surface": "α-cristobalite SiO₂(101) with 4.9 single silanols per nm²", "species": "HNEt2 (diethylamine), adsorbed whole. No atom of it is within bonding distance of the surface. It accepts 1 hydrogen bond.", "structure_from": "r²SCAN+rVV10 in our DFT code relaxed it, after a search with a learned potential. It's the lowest structure found in which the adsorbate stays whole, but the search also met a lower product of a reaction. In that functional it lies at -0.97 eV from the clean slab and the free adsorbate.", "series": ["Core levels after adsorption of the secondary amines on α-cristobalite SiO₂(101) with 4.9 single silanols per nm², changing the alkyl groups", "Core levels after adsorption of HNEt2 on hydroxylated crystalline oxides, changing the oxide", "Core levels after adsorption of HNEt2 on hydroxylated SiO₂, changing its form and face", "Core levels after adsorption of HNEt2 on the metals, nitrides and oxides that meet in selective deposition, changing the surface"], "slab": "The slab was cut from the bulk crystal, with two sheets of tetrahedra. Its lowest layers are held at the bulk's places, and their cut bonds are capped with H. Its top was annealed with the learned potential PET-MAD-S 1.6, and r²SCAN+rVV10 then chose among several forms. Here its cell has 64 O, 32 Si, 27 H, 4 C and N in all, on 1.63 nm², which makes 0.61 of the added species per nm².", "definition": "A binding energy is the energy that takes one electron out of that atom's core shell, with the other electrons relaxed and the nuclei held, as in the main line of an X-ray photoelectron spectrum (XPS). It counts from the clean face's vacuum level, with the substrate's own lines held where they are on the clean face, as spectra are aligned in practice. A measured spectrum counts from the sample's Fermi level, and so lies several eV lower, so it's the distances between the lines here, the substrate's included, that compare with one. A shift is this line less the other, so that a positive one is a higher binding energy. Its initial-state part is the change in the depth of the shell's Kohn–Sham level without a hole, and its final-state part is the rest, which is negative where the hole is better screened. Satellites, multiplets and vibrations are left out.", "method": "Plane-wave PAW DFT in VASP 6.6.1, in r²SCAN, HSE06 and PBEsol, all on that one structure, with a cutoff of 450 eV, real-space projectors, Gaussian smearing of 0.05 eV, the Γ point, and the Coulomb kernel cut off across the vacuum. The PAW files are O, Si_GW, H, C and N_GW. Each energy is the difference of two self-consistent total energies, with and without the hole (ΔSCF). The hole is spherical and has no spin, and the rest of the core is frozen. The runs have no spin. The electron leaves the slab. Our own classical correction turns the thin slab, with a hole in every cell, into a thick solid with one hole. It treats the hole as a charge in a layered dielectric (after Komsa and Pasquarello, Phys. Rev. Lett. 110, 095505, 2013), whose permittivity is the slab's own answer to a field in r²SCAN. With a hole the bands' fillings are held, with few or no empty bands, so VASP's warnings of too few bands and of their order are expected. The energy is minimised until a step gains under 3 meV, or for at most 16 steps (twice, if those still gain over 30), in PBEsol from the ground state's orbitals, and then in each other functional from the last one's. That aims at the state which grows out of the ground state, though where the hole pulls an empty level down, electrons can drift into it. Charges are Bader's, from critic2, and count the hole's own. They're only a rough guide to a shift, since a hole makes its atom's basin swell, and the border between two atoms of one element moves easily. So a species' gain of Bader electrons overstates what the hole draws from the slab, most of all where its atom is bonded to the surface. A bond here is a distance within about 0.4 Å of the sum of two covalent radii.", "scale": "The calculation gives only differences, so each functional is made to match one measured line of each element, which no shift depends on: N 1s at 405.52 eV in NH3 gas (as given by Jana and Herbert, 2023); C 1s at 290.84 eV in CH4 gas (as given by Wang and Chong, 2025); O 1s at 539.9 eV in H2O gas (as given by Ozaki et al., 2016); Si 2p3/2 at 107.1 eV in SiH4 gas (our estimate from the 107.3 eV that Ozaki et al., 2016 give for Si 2p, which we take for the doublet's centre).", "known_errors": "Our lab check was on OH, water and small molecules on oxides, half of them on TiO₂. r²SCAN missed 14 measured shifts between two lines of one element in one sample by 0.30 eV on average, or 11% of their mean size (HSE06 by 0.31 eV and PBEsol by 0.29 eV), and by 1.1 at most, and had the right sign in 14 of the 14 of 0.2 eV or more. It missed 4 distances between lines of unlike elements by 0.34 eV on average, or 0.16% (HSE06 by 0.26 eV and PBEsol by 0.53 eV), and by 0.5 at most. That met our own marks. It had no case like this one, with such a species on this sort of substrate, so these values' errors may be larger. On the molecules by which we chose the PAW files, r²SCAN's shifts differed on average from those of all-electron PySCF, whose whole core relaxes, by 0.04 eV for N (1%; 8 molecules; 0.02 eV in the final-state part alone), 0.05 eV for C (1%; 10 molecules; 0.03 eV in the final-state part alone), 0.03 eV for O (2%; 8 molecules; 0.05 eV in the final-state part alone) and 0.18 eV for Si (7%; 6 molecules; 0.11 eV in the final-state part alone). In tests on a few insulators and semiconductors, a line moved by 0.03 eV on average and 0.16 at most with the holes twice as far apart, at the same coverage (21 holes, in PBEsol); by 0.03 eV on average and 0.10 at most with a thicker slab (9 holes, in PBEsol); by 0.01 eV on average and 0.08 at most with a finer k-mesh (15 holes, in PBEsol); by 0.03 eV on average and 0.13 at most with a cutoff of 600 eV and exact projectors (9 holes, in r²SCAN). Between our thin slabs of one compound, the distance of the substrate's own lines from each other varies by up to about 0.4 eV (0.7 in SrTiO₃). No shift of a surface species from a free molecule was checked against measurements, and such a one also has the error of the face's vacuum level. The lines are for this coverage, and include the field of the species in the other cells. In three PBEsol tests outside metals, a quarter of the coverage moved a line by 0.14 to 0.37 eV, or 14 to 27% of the species' change to the vacuum level. A line also depends on its structure: bonds 0.02 Å shorter moved one molecule's Hf 4f by 0.22 eV.", "substrate": {"about": "Its own lines are of a hole on one atom near the clean slab's middle, which is only 4 Å under its outermost atoms, moved by their initial-state shifts to the mean of that element's atoms there.", "binding_energy_eV": {"Si 2p3/2": {"r²SCAN": 108.64, "HSE06": 108.69, "PBEsol": 108.4}, "O 1s": {"r²SCAN": 537.97, "HSE06": 537.95, "PBEsol": 537.94}}, "electronic_permittivity_in_the_slab's_middle_in_r²SCAN": 2.2, "change_of_the_vacuum_level_from_the_clean_face's_in_r²SCAN_eV": -0.51}, "lines": [{"line": "N 1s", "atom": "N1", "which_is": "N in HNEt2 (which has no bond to the surface), bonded to H and 2 C", "atoms_like_it_with_itself": 1, "bond_lengths_ang": {"H": [1.02], "C": [1.47, 1.47]}, "hydrogen_bonds": ["accepted from O, 1.58 Å from the H"], "height_over_the_clean_face's_outermost_heavy_atom_ang": 1.7, "binding_energy_eV": {"r²SCAN": 405.21, "HSE06": 405.24, "PBEsol": 405.29}, "shifts": [{"from": "free HNEt2's N bonded to H and 2 C", "eV": {"r²SCAN": 0.77, "HSE06": 0.77, "PBEsol": 0.75}, "initial-state_part_in_r²SCAN_eV": 1.57, "final-state_part_in_r²SCAN_eV": -0.8}], "in_r²SCAN": {"bader_charge_without_and_with_the_hole_e": [-1.14, -1.17], "species'_gain_of_bader_electrons_with_the_hole": 0.11, "correction_for_the_hole's_images_already_included_eV": 2.24}}, {"line": "C 1s", "atom": "C2", "which_is": "C in HNEt2 (which has no bond to the surface), bonded to 2 H, N and C", "atoms_like_it_with_itself": 2, "bond_lengths_ang": {"H": [1.09, 1.1], "N": [1.47], "C": [1.51]}, "height_over_the_clean_face's_outermost_heavy_atom_ang": 1.8, "binding_energy_eV": {"r²SCAN": 291.43, "HSE06": 291.46, "PBEsol": 291.42}, "shifts": [{"from": "free HNEt2's C bonded to 2 H, N and C", "eV": {"r²SCAN": 0.18, "HSE06": 0.19, "PBEsol": 0.13}, "initial-state_part_in_r²SCAN_eV": 0.87, "final-state_part_in_r²SCAN_eV": -0.69}], "in_r²SCAN": {"bader_charge_without_and_with_the_hole_e": [0.42, -0.74], "species'_gain_of_bader_electrons_with_the_hole": 0.07, "correction_for_the_hole's_images_already_included_eV": 2.24}}, {"line": "C 1s", "atom": "C3", "which_is": "C in HNEt2 (which has no bond to the surface), bonded to 3 H and C", "atoms_like_it_with_itself": 2, "bond_lengths_ang": {"H": [1.09, 1.09, 1.09], "C": [1.51]}, "height_over_the_clean_face's_outermost_heavy_atom_ang": 2.0, "binding_energy_eV": {"r²SCAN": 290.5, "HSE06": 290.51, "PBEsol": 290.48}, "shifts": [{"from": "free HNEt2's C bonded to 3 H and C", "eV": {"r²SCAN": -0.05, "HSE06": -0.05, "PBEsol": -0.09}, "initial-state_part_in_r²SCAN_eV": 0.63, "final-state_part_in_r²SCAN_eV": -0.68}], "in_r²SCAN": {"bader_charge_without_and_with_the_hole_e": [0.03, -1.09], "species'_gain_of_bader_electrons_with_the_hole": 0.05, "correction_for_the_hole's_images_already_included_eV": 2.26}}], "agreement_of_the_functionals": {"shifts_whose_sign_they_agree_on": 2, "shifts_whose_sign_they_disagree_on": 0, "other_shifts_within_0.1_eV_of_zero_in_one_or_more": 1, "their_mean_span": "0.04 eV, or 13% of the shifts' mean size"}, "structure": {"about": "In Å, with z along the outward normal. The atoms with lines are numbered, and the rest of the species and the slab's nearest atoms follow.", "cell_ang": [[12.857, 0.0, 0.0], [-2.052, 12.692, 0.0], [0.0, 0.0, 22.0]], "atoms": ["N1 0.00 0.00 0.00", "C2 0.79 -1.24 0.03", "C3 2.26 -0.94 0.23", "C -1.44 -0.24 -0.16", "C -2.21 1.07 -0.12", "H 2.61 -0.25 -0.54", "H 2.44 -0.47 1.20", "H 2.85 -1.85 0.17", "H 0.63 -1.75 -0.92", "H 0.41 -1.92 0.81", "H 0.16 0.52 0.86", "H -1.81 -0.92 0.62", "H -1.59 -0.73 -1.12", "H -3.27 0.89 -0.27", "H -2.08 1.58 0.84", "H -1.87 1.74 -0.91", "H 0.52 0.84 -1.23", "H -8.41 0.46 -1.65", "O 0.49 -3.21 -3.04", "O 0.84 1.33 -2.09", "O -3.22 -0.06 -3.06", "H -1.67 4.35 -1.76", "O -2.06 2.28 -3.64", "O -8.29 1.42 -1.66", "O 1.62 -0.84 -3.50", "O -8.09 -1.93 -2.04", "O -2.59 4.35 -2.05", "O -0.73 0.07 -3.89", "Si 1.53 -2.38 -3.97", "Si -2.19 0.72 -4.04", "H 0.87 3.57 -1.70", "Si -2.86 3.68 -3.51", "H -7.18 -1.91 -1.71", "O -4.79 -1.79 -1.72", "Si 0.77 0.55 -3.49", "Si -4.49 -1.06 -3.14", "O -2.10 -3.37 -3.50"]}, "run_times": ["the ground state of a slab in VASP, in PBEsol and then r²SCAN and then HSE06, with its answer to a field (128 atoms): 1,076 s on 16 vCPUs (AMD EPYC).", "a core hole of a slab in VASP, in PBEsol and then r²SCAN and then HSE06, 3 runs (128 atoms): 749 to 792 s each on 16 vCPUs (AMD EPYC)."]}